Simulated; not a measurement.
{"material": "amorphous Al₆₀Zr₄₀ oxide", "nominal_atomic_percent": {"Al": 22.22, "O": 62.96, "Zr": 14.81}, "how_its_cells_were_made": "The learned potential PET-MAD-S 1.6 cooled 6 melts of about 99 atoms (starting temperature 3600 to 4000 K) at 79 to 87 K/ps, with its pressure corrected to DFT's, to 45% of their starting temperature, and then to 300 K in a few ps. VASP, in r²SCAN+rVV10 without spin, then relaxed each glass's atoms and volume at 0 K. Springs kept the hot anions from pairing. So fast a quench leaves more disorder than a real glass has, and the composition may really crystallise or unmix.", "cells": 6, "density": {"method": "The volume that VASP's r²SCAN+rVV10 gave after the learned potential's quench.", "known_error": "It was 4% from the measured density (root mean square) in 45 oxide glasses and dense films.", "g_per_cm3": 4.25}, "thermal_conductivity": {"method": "Calculated by the harmonic theory of Allen and Feldman, in r²SCAN+rVV10 without spin, by our plane-wave PAW DFT code. That relaxed each cell's atoms again at its volume, to 0.003 eV/Å, and found its force constants by perturbation theory, at 500 eV and Γ. They were interpolated to 4×4×4 wavevectors, with the long-ranged forces of the Born charges. A mode's diffusivity sums its couplings to the others by the heat flux, and we gave that sum's delta function a Gaussian's standard deviation of 1.4 meV, which is four spacings of the lower half of the modes. The modes have Bose–Einstein statistics, and the structure is frozen at every temperature. Anharmonicity, the long free paths of sound waves, any electrons' heat and a film's interfaces are left out.", "known_error": "It usually reads low, and it failed its check on films. For about 55 bulk oxide glasses at room temperature, it gave a median 0.8 of the measured value, and 0.65 to 1.1 for eight in ten. About a quarter of those were measured as diffusivities, which we multiplied by our own heat capacities. For 19 oxide and nitride films the median was 0.8 too, but that range was 0.5 to 1.6, and it predicted the changes between one laboratory's films no better than assuming none. In–Zn and In–Ga–Zn oxides read 0.45 to 0.75, and no oxide of Hf or Zr could be checked. Other temperatures are nearly unchecked, and the cold values can be much lower still, as Si₃N₄'s was at 100 K.", "numerical_tests": "In tests on three to fourteen oxide cells each, other k-points, a higher cutoff or HSE06 moved the value at 300 K by under 2%. Twice the atoms moved Al₂O₃'s by 2%, and SiO₂'s by −1 ± 8%. VASP's force constants, with our own sum, agreed within 3% in two cells.", "at_300_k_w_per_m_k": 1.15, "its_standard_error_over_the_cells": 0.02, "by_cell_at_300_k_w_per_m_k": {"1": 1.12, "2": 1.19, "3": 1.18, "4": 1.16, "5": 1.06, "6": 1.17}, "thermal_diffusivity_at_300_k_mm2_per_s": 0.461, "by_temperature_w_per_m_k": {"100 K": 0.476, "150 K": 0.721, "200 K": 0.908, "250 K": 1.05, "300 K": 1.15, "400 K": 1.28, "500 K": 1.35, "600 K": 1.39}}, "minimum_thermal_conductivity": {"method": "Cahill and Pohl's formula, for comparison, with the speeds of sound from Voigt's averages of VASP's r²SCAN+rVV10 elastic constants. For those a learned potential proposed how the ions follow a strain.", "known_error": "For about 75 oxides and nitrides, the value at 300 K was a median 1.0 times the measured one, and 0.7 to 1.6 for eight in ten. Such cells' Young's moduli average about a fifth under the measured ones, so the speeds are probably a tenth low.", "longitudinal_and_transverse_speeds_km_per_s": [6.88, 3.71], "at_300_k_w_per_m_k": 1.3, "at_high_temperature_w_per_m_k": 1.6}, "thermodynamics": {"method": "Our harmonic sums over the same r²SCAN+rVV10 modes of our DFT code, at constant volume.", "known_error": "They weren't checked against measurements. They leave out anharmonicity, expansion, the glass transition and the configurational entropy.", "heat_capacity_j_per_g_k": {"100 K": 0.191, "150 K": 0.321, "200 K": 0.431, "250 K": 0.518, "300 K": 0.584, "400 K": 0.672, "500 K": 0.724, "600 K": 0.757}, "vibrational_entropy_at_300_k_j_per_k_and_mole_of_atoms": 15.5, "zero_point_energy_mev_per_atom": 81.1}, "vibrations": {"method": "Our sums over the same harmonic r²SCAN+rVV10 modes and Allen–Feldman diffusivities of our DFT code, with the cells pooled. A participation ratio is 1 where all atoms share a mode's energy equally.", "known_error": "They weren't checked against measurements. In four cells of various glasses, VASP's wavenumbers agreed within about 5 cm⁻¹ (root mean square). So small a cell describes the lowest band poorly, and overstates a localised mode's participation ratio.", "columns": ["per cent of the modes", "their mean diffusivity in mm²/s", "per cent of the conductivity at 300 K", "their mean participation ratio at Γ", "per cent of the infrared intensity at Γ, by the Born charges of every cell"], "by_wavenumber_per_cm": {"0 to 100": [3.8, 0.958, 11.4, 0.23, 0.7], "100 to 200": [13.4, 0.573, 22.9, 0.34, 3.6], "200 to 300": [16.2, 0.487, 21.9, 0.46, 10.6], "300 to 400": [14.9, 0.43, 15.9, 0.47, 15.5], "400 to 500": [14.1, 0.391, 11.9, 0.43, 18.1], "500 to 600": [12.0, 0.343, 7.5, 0.38, 19.8], "600 to 700": [9.3, 0.292, 4.0, 0.34, 13.5], "700 to 800": [8.4, 0.273, 2.7, 0.26, 10.5], "800 to 900": [6.4, 0.253, 1.5, 0.18, 6.4], "900 to 1000": [1.4, 0.147, 0.2, 0.06, 1.2], "1000 to 1100": [0.1, 0.025, 0.0, 0.02, 0.1]}}, "dielectric_response": {"method": "Perturbation theory in r²SCAN+rVV10 by our DFT code, on a shifted 2×2×2 mesh, with the ions' part from the harmonic modes at Γ. One soft mode can dominate that part in a cell, so these are medians over every cell.", "known_error": "These weren't themselves checked against measurements. In 356 oxide cells both constants were a median 2% above those of a method in VASP, whose static constant erred by about 25% against measured oxides. That one was 1.6 to 1.8 times too high for five of nine films with much La or Zr, and only 0.4 to 0.6 of the four highest measured constants, those of Nb₂O₅, SrTa₂O₆, LaLuO₃ and a bismuth borate.", "electronic_dielectric_constant": 3.64, "static_dielectric_constant": 14.6, "mean_born_charges_e": {"Al": 2.95, "O": -2.17, "Zr": 4.81}}, "run_times": ["r²SCAN+rVV10 relaxation, perturbation theory with a field and Allen–Feldman sums in our DFT code, 6 runs (97 to 100 atoms): 350 to 457 s each on 16 vCPUs (AMD EPYC)."]}